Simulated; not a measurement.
{"formula": "C10H12BrNO4", "space_group": "P-1", "property": "Bader charges", "method": {"name": "r²SCAN+rVV10, with Bader's analysis of the density", "program": "our DFT code", "known_error": "In our tests on over 100 crystals, our DFT code's and VASP's mean charges of an element differed by 0.01 e in the median, and by about 0.3 e at most, in perchlorates, where our DFT code's match a calculation with all the electrons."}, "notes": ["Sites are numbered by element in the order of the structure's list, and are given only where an element's atoms differ by 0.05 e or more.", "A Bader charge is not an oxidation state: in a salt it's usually smaller, and in an alloy it also counts how the atoms share the space.", "Our own script averages the atoms' charges, and gives any maximum of the density on a bond between two like atoms of a non-metal or metalloid to those atoms.", "The remaining notes are on the crystal's structure and ground state.", "In a crystal of molecules, the gap in r²SCAN+rVV10 was typically 35 to 45% narrower than by G₀W₀ in our tests."], "caution": "The crystal's structure or ground state is in some doubt; see the notes after the results.", "values": {"mean_charges_e": {"C": 0.21, "H": 0.08, "O": -0.81, "N": 0.37, "Br": -0.15}, "charges_of_unlike_sites_e": {"C1": 0.0, "C2": 0.01, "C3": 0.2, "C4": 0.0, "C5": -0.02, "C6": -0.03, "C7": 0.43, "C8": -0.03, "C9": 1.09, "C10": 0.46, "H1": 0.12, "H2": 0.12, "H3": 0.1, "H4": 0.1, "H5": 0.04, "H6": 0.04, "H7": 0.09, "H8": 0.05, "H9": 0.07, "H10": 0.01, "H11": 0.05, "H12": 0.11, "O1": -0.49, "O2": -0.49, "O3": -1.13, "O4": -1.11}, "mean_basin_volumes_Å3": {"C": 9.3, "H": 6.1, "O": 14.7, "N": 6.8, "Br": 36.1}}, "structure": {"cell": {"a": 6.909, "b": 9.638, "c": 10.242, "alpha": 124.69, "beta": 99.51, "gamma": 93.4}, "sites": [["C", "2i", -0.0011, 0.2923, 0.2761], ["C", "2i", 0.0591, 0.534, 0.2622], ["C", "2i", 0.1043, 0.4524, 0.3362], ["C", "2i", 0.0954, 0.5489, 0.8778], ["C", "2i", 0.1563, 0.7882, 0.8628], ["C", "2i", 0.2026, 0.7103, 0.9417], ["C", "2i", 0.3753, 0.272, 0.0529], ["C", "2i", 0.3251, 0.9764, 0.233], ["C", "2i", 0.3705, 0.8056, 0.0966], ["C", "2i", 0.4514, 0.2383, 0.7127], ["H", "2i", 0.0346, 0.2348, 0.3399], ["H", "2i", 0.1433, 0.659, 0.3127], ["H", "2i", 0.1333, 0.4877, 0.9375], ["H", "2i", 0.2458, 0.9095, 0.9065], ["H", "2i", 0.2236, 0.2151, 0.0349], ["H", "2i", 0.3155, 0.171, 0.7091], ["H", "2i", 0.2885, 0.0549, 0.1908], ["H", "2i", 0.3701, 0.3783, 0.0421], ["H", "2i", 0.4188, 0.3466, 0.7114], ["H", "2i", 0.5078, 0.1506, 0.6053], ["H", "2i", 0.4648, 0.3195, 0.1741], ["H", "2i", 0.4516, 0.0478, 0.3386], ["O", "2i", 0.3151, 0.4599, 0.5406], ["O", "2i", 0.3388, 0.6896, 0.5484], ["O", "2i", 0.4003, 0.693, 0.1402], ["O", "2i", 0.453, 0.1377, 0.9261], ["N", "2i", 0.2647, 0.5399, 0.485], ["Br", "2i", 0.0971, 0.9421, 0.308]], "relaxed_in": "r²SCAN+rVV10", "starting_structure": "a measured one from the Crystallography Open Database"}, "ground_state": {"method": "r²SCAN+rVV10", "program": "our DFT code", "energy_above_hull_meV_per_atom": 389, "magnetic_order": "none"}, "notes_on_the_results": {"notes": ["The remaining notes are on the crystal's structure and ground state.", "The crystal's relaxation moved far from the starting structure.", "Its volume ends 10% smaller than in the measured structure from which it began. The calculation leaves out thermal and zero-point expansion."]}, "run_times": {"this_property": ["Our DFT code, r²SCAN+rVV10 single point with Bader charges (56 atoms, 80 k-points): 35 s on 16 vCPUs (AMD EPYC)."]}}